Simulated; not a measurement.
{"material": "PtSn on GaN(10-10)", "family": "contacts to nitride semiconductors", "design": {"semiconductor": "GaN", "face": "(10-10)", "contact": "PtSn"}, "name": "PtSn on GaN(10-10)", "semiconductor": "GaN", "semiconductor_face": "(10-10)", "contact": "PtSn", "contact_structure": "relaxed from COD 1539840", "contact_space_group": "P6_3/mmc", "spin": "none, so any magnetic order is left out", "terminating_element": null, "segregated_element": null, "method": "Periodic cells of alternating semiconductor and contact, each with two interfaces and its own orientation of the contact, which takes the strain. The learned potential PET-MAD chose each cell's endings and arrangement. Our DFT code then relaxed all but the semiconductor's middle in r²SCAN (PAW, 480 eV). A barrier joins r²SCAN's Fermi level to the bulk's HSE06 band edges through the electrostatic potential in that middle, with spin–orbit coupling in the valence edge. It and the interface energy are means of the cell's two interfaces. The interface energy is against the bulk semiconductor and the strained contact, whose strain energy is the learned potential's, at the chemical potentials given, which are in the middle of any range that is left free, and against the pure element for any added atoms. That with no reservoir has each cell at the potentials that favour it least, of those that the two crystals allow. A relaxation has settled once its forces are under 0.12 eV/Å and the next step promises under 0.03 eV, or once they are under 0.35 eV/Å and two steps have gained under 0.03 eV.", "check_against_measurements": {"summary": "This method failed its comparison with measurements on such contacts. Against published electron barriers of 13 contacts on GaN and AlN, it was 1.16 eV off (root mean square), though studies of n-type and p-type layers differ by more than that among themselves. Within one study, the difference between two contacts was 1.00 eV off, which is worse than the 0.42 eV of predicting none. AlGaN₂, BN, most compounds and interface energies are unchecked. That comparison came before the search was made to favour stoichiometric faces, and a rerun of most of its cases was still worse than predicting none. The calculated gaps of GaN and AlN are 3.15 and 5.61 eV, against a measured 3.43 (Liu et al., MRS Proceedings) and 6.02 (Physical Review B 82, 075208, 2010). So these values are this method's, and aren't known to be a real contact's.", "properties": {}}, "notes": ["with one cell, the barrier is that of the arrangement found, and another search could give a different one", "every interface is clean and at 0 K; the search lets the outer 3 to 4 Å of each crystal mix, which for a reactive metal can take up most or all of the contact, as that may be only 11 Å thick", "the search is short and can miss the lowest arrangement, and the barriers have no image lowering or band bending", "the k-mesh is shifted to leave out the zone's centre, so states at a band's very edge aren't sampled; a negative barrier means that the Fermi level lies in the band, and its size is rough", "VASP supplied the band edges' small steps from the k-mesh to the true extrema, and the spin–orbit shift", "in choosing the cells, any more or less N than a stoichiometric face has was priced at whichever end of the semiconductor's range of chemical potentials favours it least"], "electron_barrier_eV": 1.31, "hole_barrier_eV": 1.85, "hse06_band_gap_eV": 3.15, "interface_energy_J_per_m2": 1.65, "interface_energy_with_no_reservoir_J_per_m2": 1.65, "values_are": "means over the cells", "cells_without_a_result": 0, "barrier_standard_error_eV": 0.27, "barrier_standard_error_is": "from the 0.27 eV by which such a contact's cells usually scatter", "chemical_potentials_against_the_elements_eV": {"Ga": -0.65, "N": -0.65, "Pt": -0.67, "Sn": -0.67}, "cells": [{"contact_face": "(10-10)", "contact_strains_percent": [2.8, -5.2], "area_angstrom2": 66.2, "formula": "Ga64N64Pt24Sn24", "electron_barrier_eV": 1.31, "hole_barrier_eV": 1.85, "interface_energy_J_per_m2": 1.65, "k_mesh": [6, 2, 1], "largest_force_eV_per_angstrom": 0.054, "relaxation_settled": true, "thickest_mixed_layer_angstrom": 0.0, "contact_atoms": 48, "contact_atoms_over_3.6_angstrom_from_the_semiconductors": 30, "structure_from_the_learned_potential": {"lattice_angstrom": [[0.0, 5.194, 0.0], [-12.754, 0.0, 0.0], [3.186, 0.008, 36.597]], "species": ["Sn", "Sn", "Sn", "Pt", "Pt", "Pt", "Pt", "Pt", "Pt", "Sn", "Sn", "Sn", "Ga", "Ga", "Ga", "Ga", "N", "N", "N", "N", "N", "N", "N", "N", "Ga", "Ga", "Ga", "Ga", "Ga", "Ga", "N", "N", "Ga", "Ga", "N", "N", "N", "N", "N", "N", "Ga", "Ga", "Ga", "Ga", "Ga", "N", "Ga", "N", "Ga", "N", "Ga", "N", "Ga", "N", "Ga", "N", "Ga", "N", "Ga", "N", "Ga", "N", "Ga", "N", "Ga", "N", "Ga", "N", "Ga", "N", "Ga", "N", "Ga", "N", "Ga", "N", "Ga", "N", "Ga", "N", "Ga", "N", "Ga", "N", "Ga", "N", "Ga", "N", "Ga", "N", "Ga", "N", "Ga", "N", "Ga", "N", "Ga", "N", "Ga", "N", "Ga", "N", "Ga", "N", "Ga", "N", "Ga", "N", "Ga", "Ga", "Ga", "Ga", "N", "N", "N", "N", "N", "N", "Ga", "Ga", "N", "N", "Ga", "Ga", "Ga", "Ga", "Ga", "Ga", "N", "N", "N", "N", "N", "N", "N", "N", "Ga", "Ga", "Ga", "Ga", "Sn", "Sn", "Sn", "Pt", "Pt", "Pt", "Pt", "Pt", "Pt", "Sn", "Sn", "Sn", "Sn", "Sn", "Sn", "Pt", "Pt", "Pt", "Pt", "Pt", "Pt", "Sn", "Sn", "Sn", "Sn", "Sn", "Sn", "Pt", "Pt", "Pt", "Pt", "Pt", "Pt", "Sn", "Sn", "Sn"], "cartesian_positions_angstrom": [[-1.601, 4.842, -14.165], [-5.912, 4.808, -14.002], [-10.054, 4.81, -14.001], [-12.298, 3.392, -13.23], [-3.663, 3.401, -13.225], [-7.984, 3.509, -12.78], [-7.981, 0.909, -12.611], [-3.783, 0.732, -12.639], [-12.192, 0.721, -12.621], [-1.604, 2.241, -12.014], [-10.263, 2.347, -11.91], [-5.704, 2.354, -11.909], [-4.737, 5.164, -10.228], [-11.21, 5.164, -10.222], [-7.974, 5.193, -10.173], [-1.589, 5.146, -10.117], [-4.883, 3.226, -10.084], [-11.063, 3.225, -10.082], [-1.596, 3.218, -10.095], [-7.971, 3.303, -9.96], [-6.345, 0.658, -9.253], [-9.6, 0.658, -9.251], [-3.183, 0.616, -9.221], [-0.006, 0.617, -9.212], [-3.244, 2.576, -9.222], [-12.7, 2.575, -9.22], [-9.507, 2.616, -9.085], [-6.434, 2.615, -9.083], [-6.37, 5.197, -7.382], [-9.573, 5.197, -7.381], [-12.747, 3.222, -7.382], [-3.197, 3.222, -7.384], [-3.192, 5.178, -7.355], [-12.751, 5.178, -7.35], [-9.57, 3.247, -7.278], [-6.373, 3.247, -7.277], [-7.972, 0.646, -6.464], [-4.779, 0.639, -6.45], [-1.596, 0.629, -6.452], [-11.164, 0.638, -6.447], [-1.595, 2.588, -6.457], [-11.172, 2.593, -6.416], [-4.77, 2.593, -6.416], [-7.972, 2.602, -6.391], [-4.783, 0.001, -4.598], [-4.777, 3.239, -4.592], [-1.594, -0.002, -4.598], [-1.595, 3.233, -4.618], [-11.158, 0.0, -4.597], [-11.165, 3.239, -4.592], [-7.971, 0.005, -4.605], [-7.971, 3.245, -4.576], [-6.377, 2.599, -3.682], [-6.377, 0.642, -3.682], [-3.188, 2.599, -3.682], [-3.188, 0.642, -3.682], [0.0, 2.599, -3.682], [0.0, 0.642, -3.682], [-9.565, 2.599, -3.682], [-9.565, 0.642, -3.682], [-3.188, 0.002, -1.841], [-3.188, 3.239, -1.841], [0.0, 0.002, -1.841], [0.0, 3.239, -1.841], [-9.565, 0.002, -1.841], [-9.565, 3.239, -1.841], [-6.377, 0.002, -1.841], [-6.377, 3.239, -1.841], [-4.783, 2.599, -0.92], [-4.783, 0.642, -0.92], [-1.594, 2.599, -0.92], [-1.594, 0.642, -0.92], [-11.16, 2.599, -0.92], [-11.16, 0.642, -0.92], [-7.971, 2.599, -0.92], [-7.971, 0.642, -0.92], [-1.594, 0.002, 0.92], [-1.594, 3.239, 0.92], [-11.16, 0.002, 0.92], [-11.16, 3.239, 0.92], [-7.971, 0.002, 0.92], [-7.971, 3.239, 0.92], [-4.783, 0.002, 0.92], [-4.783, 3.239, 0.92], [-3.188, 2.599, 1.841], [-3.188, 0.642, 1.841], [0.0, 2.599, 1.841], [0.0, 0.642, 1.841], [-9.565, 2.599, 1.841], [-9.565, 0.642, 1.841], [-6.377, 2.599, 1.841], [-6.377, 0.642, 1.841], [0.0, 0.002, 3.682], [0.0, 3.239, 3.682], [-9.565, 0.002, 3.682], [-9.565, 3.239, 3.682], [-6.377, 0.002, 3.682], [-6.377, 3.239, 3.682], [-3.188, 0.002, 3.682], [-3.188, 3.239, 3.682], [-1.593, 2.6, 4.598], [-1.6, 0.644, 4.591], [-11.159, 2.605, 4.606], [-11.16, 0.65, 4.576], [-7.972, 2.6, 4.598], [-7.966, 0.644, 4.592], [-4.782, 2.597, 4.598], [-4.783, 0.638, 4.617], [-11.159, 5.206, 6.392], [-7.959, 5.197, 6.417], [-1.606, 5.197, 6.416], [-4.782, 5.192, 6.456], [-1.598, 3.243, 6.447], [-7.966, 3.243, 6.448], [-4.782, 3.233, 6.451], [-11.159, 3.25, 6.464], [-9.562, 0.659, 7.278], [-0.004, 0.659, 7.277], [-3.184, 2.59, 7.352], [-6.378, 2.59, 7.354], [-3.181, 0.634, 7.381], [-6.384, 0.634, 7.383], [-0.006, 2.61, 7.381], [-9.556, 2.61, 7.382], [-9.622, 5.227, 9.086], [-12.695, 5.227, 9.085], [-3.133, 5.185, 9.219], [-6.43, 5.186, 9.222], [-3.192, 3.227, 9.212], [-6.369, 3.227, 9.217], [-0.033, 3.269, 9.25], [-9.53, 3.269, 9.251], [-11.159, 0.725, 9.96], [-4.782, 0.636, 10.094], [-1.497, 0.644, 10.081], [-8.068, 0.644, 10.084], [-4.778, 2.564, 10.116], [-11.158, 2.615, 10.171], [-1.642, 2.582, 10.225], [-7.92, 2.582, 10.226], [-8.878, 4.961, 11.911], [-0.691, 4.963, 11.909], [-4.781, 4.856, 12.015], [-2.616, 3.333, 12.62], [-6.954, 3.338, 12.63], [-11.161, 3.514, 12.607], [-11.162, 0.92, 12.768], [-6.844, 0.814, 13.229], [-2.725, 0.81, 13.236], [-0.478, 2.227, 14.0], [-9.091, 2.224, 14.0], [-4.782, 2.258, 14.167], [-6.88, 4.617, 15.427], [-11.16, 4.811, 15.192], [-2.688, 4.616, 15.432], [-9.09, 3.435, 16.434], [-0.481, 3.433, 16.435], [-4.786, 3.398, 16.644], [-9.01, 0.842, 16.43], [-0.56, 0.84, 16.429], [-4.785, 0.81, 16.53], [-6.946, 2.103, 17.728], [-11.161, 2.125, 17.606], [-2.622, 2.104, 17.729], [-9.003, 4.7, 18.868], [-0.572, 4.702, 18.868], [-4.787, 4.72, 18.993], [-11.169, 3.404, 20.066], [-2.634, 3.435, 20.163], [-6.943, 3.434, 20.163], [-11.164, 0.799, 19.951], [-2.716, 0.835, 20.16], [-6.862, 0.834, 20.159], [-9.068, 2.018, 21.168], [-0.507, 2.016, 21.175], [-4.788, 2.208, 21.402]]}, "structure_relaxed_in_r2scan": {"lattice_angstrom": [[0.0, 5.194, 0.0], [-12.754, 0.0, 0.0], [3.187, 0.009, 36.555]], "species": ["Sn", "Sn", "Sn", "Pt", "Pt", "Pt", "Pt", "Pt", "Pt", "Sn", "Sn", "Sn", "Ga", "Ga", "Ga", "Ga", "N", "N", "N", "N", "N", "N", "N", "N", "Ga", "Ga", "Ga", "Ga", "Ga", "Ga", "N", "N", "Ga", "Ga", "N", "N", "N", "N", "N", "N", "Ga", "Ga", "Ga", "Ga", "Ga", "N", "Ga", "N", "Ga", "N", "Ga", "N", "Ga", "N", "Ga", "N", "Ga", "N", "Ga", "N", "Ga", "N", "Ga", "N", "Ga", "N", "Ga", "N", "Ga", "N", "Ga", "N", "Ga", "N", "Ga", "N", "Ga", "N", "Ga", "N", "Ga", "N", "Ga", "N", "Ga", "N", "Ga", "N", "Ga", "N", "Ga", "N", "Ga", "N", "Ga", "N", "Ga", "N", "Ga", "N", "Ga", "N", "Ga", "N", "Ga", "N", "Ga", "N", "Ga", "Ga", "Ga", "Ga", "N", "N", "N", "N", "N", "N", "Ga", "Ga", "N", "N", "Ga", "Ga", "Ga", "Ga", "Ga", "Ga", "N", "N", "N", "N", "N", "N", "N", "N", "Ga", "Ga", "Ga", "Ga", "Sn", "Sn", "Sn", "Pt", "Pt", "Pt", "Pt", "Pt", "Pt", "Sn", "Sn", "Sn", "Sn", "Sn", "Sn", "Pt", "Pt", "Pt", "Pt", "Pt", "Pt", "Sn", "Sn", "Sn", "Sn", "Sn", "Sn", "Pt", "Pt", "Pt", "Pt", "Pt", "Pt", "Sn", "Sn", "Sn"], "cartesian_positions_angstrom": [[-1.594, 4.846, -14.184], [-5.929, 4.749, -13.915], [-10.013, 4.749, -13.915], [-12.31, 3.372, -13.3], [-3.632, 3.371, -13.3], [-7.97, 3.46, -12.446], [-7.971, 0.875, -12.625], [-3.733, 0.687, -12.621], [-12.209, 0.687, -12.62], [-1.594, 2.238, -12.02], [-10.336, 2.326, -11.9], [-5.606, 2.325, -11.9], [-4.715, 5.178, -10.235], [-11.226, 5.178, -10.234], [-7.971, 5.235, -10.162], [-1.594, 5.17, -10.146], [-4.866, 3.244, -10.062], [-11.076, 3.244, -10.062], [-1.594, 3.232, -10.107], [-7.971, 3.342, -9.954], [-6.338, 0.675, -9.249], [-9.603, 0.676, -9.248], [-3.176, 0.629, -9.198], [-0.012, 0.629, -9.197], [-3.23, 2.584, -9.218], [-12.711, 2.584, -9.218], [-9.519, 2.633, -9.093], [-6.422, 2.633, -9.093], [-6.369, 5.21, -7.388], [-9.573, 5.21, -7.387], [-12.749, 3.23, -7.373], [-3.193, 3.23, -7.372], [-3.189, 5.186, -7.358], [-12.753, 5.186, -7.358], [-9.565, 3.26, -7.279], [-6.377, 3.26, -7.279], [-7.971, 0.654, -6.46], [-4.78, 0.645, -6.444], [-1.594, 0.636, -6.441], [-11.162, 0.645, -6.444], [-1.594, 2.592, -6.454], [-11.172, 2.599, -6.422], [-4.77, 2.599, -6.422], [-7.971, 2.609, -6.395], [-4.783, 0.002, -4.601], [-4.778, 3.242, -4.589], [-1.594, -0.0, -4.6], [-1.594, 3.237, -4.609], [-11.159, 0.002, -4.601], [-11.164, 3.242, -4.589], [-7.971, 0.006, -4.609], [-7.971, 3.247, -4.572], [-6.377, 2.599, -3.682], [-6.377, 0.642, -3.682], [-3.188, 2.599, -3.682], [-3.188, 0.642, -3.682], [0.0, 2.599, -3.682], [0.0, 0.642, -3.682], [-9.565, 2.599, -3.682], [-9.565, 0.642, -3.682], [-3.188, 0.002, -1.841], [-3.188, 3.239, -1.841], [0.0, 0.002, -1.841], [0.0, 3.239, -1.841], [-9.565, 0.002, -1.841], [-9.565, 3.239, -1.841], [-6.377, 0.002, -1.841], [-6.377, 3.239, -1.841], [-4.783, 2.599, -0.92], [-4.783, 0.642, -0.92], [-1.594, 2.599, -0.92], [-1.594, 0.642, -0.92], [-11.16, 2.599, -0.92], [-11.16, 0.642, -0.92], [-7.971, 2.599, -0.92], [-7.971, 0.642, -0.92], [-1.594, 0.002, 0.92], [-1.594, 3.239, 0.92], [-11.16, 0.002, 0.92], [-11.16, 3.239, 0.92], [-7.971, 0.002, 0.92], [-7.971, 3.239, 0.92], [-4.783, 0.002, 0.92], [-4.783, 3.239, 0.92], [-3.188, 2.599, 1.841], [-3.188, 0.642, 1.841], [0.0, 2.599, 1.841], [0.0, 0.642, 1.841], [-9.565, 2.599, 1.841], [-9.565, 0.642, 1.841], [-6.377, 2.599, 1.841], [-6.377, 0.642, 1.841], [0.0, 0.002, 3.682], [0.0, 3.239, 3.682], [-9.565, 0.002, 3.682], [-9.565, 3.239, 3.682], [-6.377, 0.002, 3.682], [-6.377, 3.239, 3.682], [-3.188, 0.002, 3.682], [-3.188, 3.239, 3.682], [-1.594, 2.6, 4.601], [-1.598, 0.645, 4.589], [-11.16, 2.604, 4.609], [-11.16, 0.65, 4.572], [-7.972, 2.6, 4.601], [-7.967, 0.645, 4.589], [-4.783, 2.597, 4.6], [-4.783, 0.64, 4.609], [-11.16, 5.207, 6.395], [-7.959, 5.197, 6.422], [-1.606, 5.197, 6.422], [-4.783, 5.19, 6.453], [-1.597, 3.243, 6.444], [-7.968, 3.243, 6.444], [-4.783, 3.234, 6.441], [-11.16, 3.252, 6.46], [-9.566, 0.664, 7.279], [0.0, 0.664, 7.279], [-3.188, 2.59, 7.357], [-6.377, 2.59, 7.358], [-3.184, 0.634, 7.372], [-6.382, 0.634, 7.372], [-0.008, 2.614, 7.387], [-9.557, 2.614, 7.387], [-9.611, 5.232, 9.093], [-12.708, 5.232, 9.093], [-3.146, 5.182, 9.218], [-6.419, 5.182, 9.218], [-3.201, 3.228, 9.196], [-6.364, 3.228, 9.197], [-0.038, 3.274, 9.248], [-9.527, 3.274, 9.248], [-11.16, 0.748, 9.956], [-4.783, 0.637, 10.106], [-1.511, 0.649, 10.061], [-8.055, 0.649, 10.061], [-4.783, 2.575, 10.146], [-11.16, 2.641, 10.162], [-1.662, 2.583, 10.233], [-7.904, 2.583, 10.233], [-8.795, 4.927, 11.9], [-0.772, 4.927, 11.9], [-4.783, 4.838, 12.019], [-2.645, 3.288, 12.618], [-6.922, 3.288, 12.618], [-11.16, 3.478, 12.627], [-11.16, 0.868, 12.438], [-6.821, 0.779, 13.299], [-2.746, 0.779, 13.3], [-0.448, 2.157, 13.914], [-9.119, 2.157, 13.914], [-4.784, 2.255, 14.184], [-6.878, 4.558, 15.457], [-11.16, 4.899, 15.062], [-2.69, 4.558, 15.457], [-9.179, 3.442, 16.287], [-0.388, 3.443, 16.286], [-4.784, 3.373, 16.688], [-8.982, 0.846, 16.444], [-0.586, 0.846, 16.444], [-4.784, 0.785, 16.575], [-6.959, 2.073, 17.741], [-11.161, 2.11, 17.533], [-2.609, 2.072, 17.74], [-8.987, 4.67, 18.814], [-0.581, 4.67, 18.814], [-4.784, 4.707, 19.022], [-11.161, 3.383, 19.981], [-2.604, 3.445, 20.11], [-6.964, 3.445, 20.111], [-11.161, 0.778, 19.868], [-2.803, 0.847, 20.268], [-6.766, 0.847, 20.267], [-9.066, 1.962, 21.1], [-0.502, 1.962, 21.1], [-4.784, 2.304, 21.49]]}}], "run_times": ["structure search with the learned potential PET-MAD (176 atoms): 933 s on 16 vCPUs (AMD EPYC).", "r²SCAN relaxation in our DFT code (176 atoms): 928 s on 16 vCPUs (Intel Xeon).", "r²SCAN single point in our DFT code (176 atoms): 743 s on 16 vCPUs (AMD EPYC)."]}